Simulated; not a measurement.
{"series": "Selective deposition: a layer of each inhibitor on bare Ir(111)", "what_changes": "the inhibitor", "about": "These values are gathered from the members' own records, and the series may have further members that aren't given here. A pair of members is compared in the methods that have both. The methods disagree on it if two put it in opposite orders, each by more than any stated margin, and it's otherwise too close to tell if one is within that margin. Signs are counted likewise. A percentage is null where the mean size is within the margin. Agreement between methods doesn't show that they're right.", "quantities": [{"quantity": "the energy of adding the first molecule, in eV", "methods_and_checks": ["Plane-wave PAW DFT on slabs in the DFT code, with no zero-point terms. Learned potentials proposed the packings, r²SCAN+rVV10 relaxed them, and any other method is a single point on those. Each energy is that of its own equation, and the full layer is by our own criterion. A lower packing may exist. This method's transition states missed our check against measurements: r²SCAN+rVV10 put 18 of 19, mostly of small molecules on silicon and metals, lower against the gas than experiments do, and was off by 0.38 eV on average (76% of their mean size, or 3.7 decades in a rate at 250 °C), and rev-vdW-DF2 by 0.30 eV (59%). A second check judged r²SCAN+rVV10's mean errors by pass marks that we fixed beforehand. Its measurements are mostly of small molecules, and its desorptions mostly of weakly bound ones, near 200 K. The 55 free-energy barriers to desorption from metals were 22% off, mostly too high, which passes, but is no better than guessing one value for all (rev-vdW-DF2 was 30% off, mostly too low, and misses). Without Au and Ag r²SCAN+rVV10's error is 32%, which would miss. The 31 on bare oxides and graphite were 18% off, which passes (rev-vdW-DF2 was 29% off, and misses). The 20 prefactors of desorption were 1.5 decades off, mostly too high, which only just passes, but is no better than guessing one value for all. The 16 free-energy barriers to a first reaction on metals were 26% off, mostly too low, which misses (rev-vdW-DF2 was 26% off, mostly too low, and misses). The 14 free-energy barriers to a layer's decomposition on metals were 51% off, mostly too high, which misses, and is no better than guessing one value for all (rev-vdW-DF2 was 50% off, and misses). The worst was four times too high, in a perfect layer that left its fragments no free site, and 3 more layers gave no value. The 10 chances that a precursor reacts at a collision were 4.2 decades off, too high in 8, which misses, and is no better than guessing one value for all (rev-vdW-DF2 was 4.0 decades off, too high in 8, and misses). About half of those references are our estimates from the dose that saturates a face, whereas the calculation is for its best site. The 12 chances that H₂ or CH₄ reacts at a collision with a metal were 1.6 decades off, too high in 12, which passes (rev-vdW-DF2 was 1.0 decades off, too high in 10, and passes). The 43 full layers' densities were 27% off, which misses. On metals the outcome was right for 42 of 43 molecules that react on heating, and 18 of 27 that leave whole, which misses. Another 5 of its slowest cases hadn't ended. No rate was checked for a precursor of Mo, Ru or Hf, on a native oxide, or for any precursor on a layer. The agreement is also counted without RPBE, for lack of a dispersion term. These are calculated steps on ideal slabs, and no forecast of whether or where a film grows, even where the methods agree. A rule that we built on such steps called 22 of 50 published cases of selective deposition rightly (44%), where always saying “no selectivity” gets 25."], "members": [{"member": "BuSH [butanethiol]", "note": "BuSH → C₄H₉S* + ½ H₂ (scission of its S–H bond), up to 5.7 per nm².", "r²SCAN+rVV10": -2.4, "rev-vdW-DF2": -2.02, "optB88-vdW": -1.95, "RPBE": -0.77}, {"member": "SiMe₃(NMe₂) [(dimethylamino)trimethylsilane]", "note": "SiMe₃(NMe₂) → SiC₅H₁₄N* + ½ H₂ (scission of one of its C–H bonds), up to 1.9 per nm².", "r²SCAN+rVV10": -1.41, "rev-vdW-DF2": -1.06, "optB88-vdW": -1.09, "RPBE": 0.87}, {"member": "aniline", "note": "aniline → aniline*, up to 1.3 per nm². Its own record lists a doubt.", "r²SCAN+rVV10": -2.99, "rev-vdW-DF2": -2.49, "optB88-vdW": -2.2, "RPBE": -0.34}], "agreement": {"margin": 0.03, "all methods but RPBE": {"on_each_member's_sign": {"agree": 3, "disagree": 0}, "on_each_pair's_order": {"agree": 3, "disagree": 0}}, "all methods": {"on_each_member's_sign": {"agree": 2, "disagree": 1}, "on_each_pair's_order": {"agree": 2, "disagree": 1}}, "rev-vdW-DF2 against r²SCAN+rVV10": {"on_each_member's_sign": {"agree": 3, "disagree": 0}, "on_each_pair's_order": {"agree": 3, "disagree": 0}, "mean_difference": 0.41, "mean_absolute_difference_as_percent_of_the_mean_size": 18.1, "mean_absolute_difference_in_changes_between_members_as_percent_of_their_mean_size": 9.5}, "optB88-vdW against r²SCAN+rVV10": {"on_each_member's_sign": {"agree": 3, "disagree": 0}, "on_each_pair's_order": {"agree": 3, "disagree": 0}, "mean_difference": 0.52, "mean_absolute_difference_as_percent_of_the_mean_size": 22.9, "mean_absolute_difference_in_changes_between_members_as_percent_of_their_mean_size": 29.7}, "RPBE against r²SCAN+rVV10": {"on_each_member's_sign": {"agree": 2, "disagree": 1}, "on_each_pair's_order": {"agree": 2, "disagree": 1}, "mean_difference": 2.19, "mean_absolute_difference_as_percent_of_the_mean_size": 96.5, "mean_absolute_difference_in_changes_between_members_as_percent_of_their_mean_size": 64.6}}}, {"quantity": "the mean energy of adding a molecule, up to the full layer, in eV", "methods_and_checks": ["Plane-wave PAW DFT on slabs in the DFT code, with no zero-point terms. Learned potentials proposed the packings, r²SCAN+rVV10 relaxed them, and any other method is a single point on those. Each energy is that of its own equation, and the full layer is by our own criterion. A lower packing may exist. This method's transition states missed our check against measurements: r²SCAN+rVV10 put 18 of 19, mostly of small molecules on silicon and metals, lower against the gas than experiments do, and was off by 0.38 eV on average (76% of their mean size, or 3.7 decades in a rate at 250 °C), and rev-vdW-DF2 by 0.30 eV (59%). A second check judged r²SCAN+rVV10's mean errors by pass marks that we fixed beforehand. Its measurements are mostly of small molecules, and its desorptions mostly of weakly bound ones, near 200 K. The 55 free-energy barriers to desorption from metals were 22% off, mostly too high, which passes, but is no better than guessing one value for all (rev-vdW-DF2 was 30% off, mostly too low, and misses). Without Au and Ag r²SCAN+rVV10's error is 32%, which would miss. The 31 on bare oxides and graphite were 18% off, which passes (rev-vdW-DF2 was 29% off, and misses). The 20 prefactors of desorption were 1.5 decades off, mostly too high, which only just passes, but is no better than guessing one value for all. The 16 free-energy barriers to a first reaction on metals were 26% off, mostly too low, which misses (rev-vdW-DF2 was 26% off, mostly too low, and misses). The 14 free-energy barriers to a layer's decomposition on metals were 51% off, mostly too high, which misses, and is no better than guessing one value for all (rev-vdW-DF2 was 50% off, and misses). The worst was four times too high, in a perfect layer that left its fragments no free site, and 3 more layers gave no value. The 10 chances that a precursor reacts at a collision were 4.2 decades off, too high in 8, which misses, and is no better than guessing one value for all (rev-vdW-DF2 was 4.0 decades off, too high in 8, and misses). About half of those references are our estimates from the dose that saturates a face, whereas the calculation is for its best site. The 12 chances that H₂ or CH₄ reacts at a collision with a metal were 1.6 decades off, too high in 12, which passes (rev-vdW-DF2 was 1.0 decades off, too high in 10, and passes). The 43 full layers' densities were 27% off, which misses. On metals the outcome was right for 42 of 43 molecules that react on heating, and 18 of 27 that leave whole, which misses. Another 5 of its slowest cases hadn't ended. No rate was checked for a precursor of Mo, Ru or Hf, on a native oxide, or for any precursor on a layer. The agreement is also counted without RPBE, for lack of a dispersion term. These are calculated steps on ideal slabs, and no forecast of whether or where a film grows, even where the methods agree. A rule that we built on such steps called 22 of 50 published cases of selective deposition rightly (44%), where always saying “no selectivity” gets 25."], "members": [{"member": "BuSH [butanethiol]", "note": "BuSH → C₄H₉S* + ½ H₂ (scission of its S–H bond), up to 5.7 per nm².", "r²SCAN+rVV10": -1.83, "rev-vdW-DF2": -1.61, "optB88-vdW": -1.68, "RPBE": -0.18}, {"member": "SiMe₃(NMe₂) [(dimethylamino)trimethylsilane]", "note": "SiMe₃(NMe₂) → SiC₅H₁₄N* + ½ H₂ (scission of one of its C–H bonds), up to 1.9 per nm².", "r²SCAN+rVV10": -1.21, "rev-vdW-DF2": -0.9, "optB88-vdW": -0.98, "RPBE": 1.15}, {"member": "aniline", "note": "aniline → aniline*, up to 1.3 per nm². Its own record lists a doubt.", "r²SCAN+rVV10": -2.71, "rev-vdW-DF2": -2.23, "optB88-vdW": -1.96, "RPBE": -0.05}], "agreement": {"margin": 0.03, "all methods but RPBE": {"on_each_member's_sign": {"agree": 3, "disagree": 0}, "on_each_pair's_order": {"agree": 3, "disagree": 0}}, "all methods": {"on_each_member's_sign": {"agree": 2, "disagree": 1}, "on_each_pair's_order": {"agree": 2, "disagree": 1}}, "rev-vdW-DF2 against r²SCAN+rVV10": {"on_each_member's_sign": {"agree": 3, "disagree": 0}, "on_each_pair's_order": {"agree": 3, "disagree": 0}, "mean_difference": 0.337, "mean_absolute_difference_as_percent_of_the_mean_size": 17.6, "mean_absolute_difference_in_changes_between_members_as_percent_of_their_mean_size": 17.3}, "optB88-vdW against r²SCAN+rVV10": {"on_each_member's_sign": {"agree": 3, "disagree": 0}, "on_each_pair's_order": {"agree": 3, "disagree": 0}, "mean_difference": 0.377, "mean_absolute_difference_as_percent_of_the_mean_size": 19.7, "mean_absolute_difference_in_changes_between_members_as_percent_of_their_mean_size": 40.0}, "RPBE against r²SCAN+rVV10": {"on_each_member's_sign": {"agree": 2, "disagree": 1}, "on_each_pair's_order": {"agree": 2, "disagree": 1}, "mean_difference": 2.22, "mean_absolute_difference_as_percent_of_the_mean_size": 116.0, "mean_absolute_difference_in_changes_between_members_as_percent_of_their_mean_size": 67.3}}}]}